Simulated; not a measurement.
{"formula": "ScRhPdSb", "space_group": "F-43m", "property": "plasma frequency and Fermi velocity", "method": {"name": "r²SCAN", "program": "The DFT code and BoltzTraP2 26.3.1", "known_error": "In our tests on 28 metals, its plasma frequencies missed the measured ones by 13% in the median and were mostly too high, most of all in the magnets Fe and FeSn, at 1.7 and 2.6 times the measured."}, "notes": ["BoltzTraP2 interpolated the bands from 624 irreducible k-points. The sums over the Fermi surface are at 300 K, without spin–orbit coupling. The plasma frequency is Drude's, unscreened. All electrons are taken to have one mean free path λ, which isn't calculated. Correlations that make electrons heavier are left out."], "values": {"plasma_frequency_eV": 4.17, "rms_fermi_velocity_1e5_m_per_s": 4.73, "resistivity_times_mean_free_path_1e-16_ohm_m2": 13.7}, "structure": {"cell": {"a": 6.49}, "sites": [["Sc", "4a", 0, 0, 0], ["Rh", "4c", 0.25, 0.25, 0.25], ["Pd", "4d", 0.75, 0.75, 0.75], ["Sb", "4b", 0.5, 0.5, 0.5]], "relaxed_in": "r²SCAN", "starting_structure": "a calculated one from the Alexandria database"}, "ground_state": {"method": "r²SCAN", "program": "dft", "energy_above_hull_meV_per_atom": 114, "magnetic_order": "none"}, "notes_on_the_results": {"notes": ["On their own k-mesh, these sums have 0.51 states per eV and atom at the Fermi level."]}, "run_times": {"this_property": ["r²SCAN single point with band energies, 7 runs (4 atoms, 9×9×9 k-mesh): from 5 s (bands at 47 k-points) to 17 s (bands at 320 k-points) on 4 vCPUs, summing to 78 s.", "BoltzTraP2, band interpolation and Boltzmann transport, 4 runs (4 atoms, 3 bands): from 5 s (256 irreducible k-points) to 9 s (624 irreducible k-points) on 4 vCPUs (Intel Xeon), summing to 26 s.", "Together these used 6.9 vCPU-minutes."]}}